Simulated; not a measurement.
{"formula": "KAuI2Br", "space_group": "I4/mmm", "property": "relaxed structure and formation energy", "method": {"name": "r²SCAN+rVV10", "program": "our DFT code"}, "notes": ["A learned potential took the relaxation's first steps, and DFT finished it. No distortion of lower symmetry was looked for, except any that an order of spins or orbitals brings, so the crystal may be unstable against one.", "The values with spin–orbit coupling rest on a further run, with no atom moved. All the others leave it out. In our tests on six compounds, our DFT code and VASP differed by 0.01 eV per atom on average in the coupling's effect on the formation energy.", "The hull is built from a list of measured and predicted phases of these elements, in the same method. Most of those were relaxed by a learned potential and then loosely by DFT, which in a few left the potential's cell as it was.", "In our tests the cohesive energies of 22 transition metals missed by 0.4 eV per atom on average, and a compound carries its elements' errors in proportion.", "A label such as Au1 counts that element's sites, in the structure's order.", "The formation energy is relative to bcc K, fcc Au, solid I₂ and solid Br₂.", "Our list of phases has no other structure of this formula, so none was compared."], "caution": "Some of these results are doubtful; see the notes after them.", "structure": {"cell": {"a": 8.099, "c": 11.181}, "sites": [["K", "4d", 0, 0.5, 0.25], ["Au", "2a", 0, 0, 0], ["Au", "2b", 0, 0, 0.5], ["I", "8h", 0.2341, 0.2341, 0], ["Br", "4e", 0, 0, 0.2807]], "relaxed_in": "r²SCAN+rVV10", "before_relaxation": {"source": "a calculated one from the Open Quantum Materials Database", "space_group": "I4/mmm", "cell": {"a": 8.273, "c": 11.644}, "sites": [["K", "4d", 0, 0.5, 0.25], ["Au", "2a", 0, 0, 0], ["Au", "2b", 0, 0, 0.5], ["I", "8h", 0.2315, 0.2315, 0], ["Br", "4e", 0, 0, 0.2879]]}}, "values": {"formation_energy_eV_per_atom": -0.764, "energy_above_hull_meV_per_atom": 54, "cohesive_energy_eV_per_atom": 2.59, "band_gap_eV": 0.38, "gap_is_direct": false, "least_direct_gap_eV": 0.42, "density_g_per_cm3": 5.16, "volume_Å3_per_atom": 36.67, "magnetic_order": "none", "formation_energy_with_spin_orbit_eV_per_atom": -0.751, "band_gap_with_spin_orbit_eV": 0.33, "least_direct_gap_with_spin_orbit_eV": 0.37, "dimensions_of_bonding": 3, "is_polar": false, "nearest_neighbours_Å": {"Au–Br": 2.45, "Au–I": 2.68, "K–I": 4.01}, "neighbours": {"K": "8 I at 4.01 Å and 4 Br at 4.06 Å [KI₈Br₄ cuboctahedron]", "Au1": "4 I at 2.68 Å and 2 Br at 3.14 Å [AuI₄ square]", "Au2": "2 Br at 2.45 Å (180° apart) and 4 I at 3.05 Å", "I": "2 Au at 2.68 and 3.05 Å (180° apart) and 4 K at 4.01 Å", "Br": "2 Au at 2.45 and 3.14 Å (180° apart) and 4 K at 4.06 Å"}, "lowest_mixture_of_other_formulas": [{"formula": "AuI3", "space_group": "P2_1/c", "share_of_atoms": 0.533, "formation_energy_eV_per_atom": -0.049, "structure_is_by_analogy": true}, {"formula": "KBr", "space_group": "Fm-3m", "share_of_atoms": 0.4, "formation_energy_eV_per_atom": -1.979, "structure_is_from": "the Materials Project"}, {"formula": "Au", "share_of_atoms": 0.067}], "energy_above_that_mixture_meV_per_atom": 54}, "notes_on_the_results": {"notes": ["With a gap as narrow as this crystal's, r²SCAN+rVV10 can put the wrong valley lowest, as it does in Ge.", "Through its 4 I and 2 Br, each Au shares corners with 6 Au (Au–Br/I–Au 180°). That count leaves out K.", "No moments survive from a start with parallel spins.", "The band gap is indirect, from a point near k = (0.4, 0, 0) to a point near k = (0.5, 0, 0). At their nearest, the two edges' k-points lie 0.08 Å⁻¹ apart. The least direct gap lies at a point near k = (0.46, 0, 0.01). Here k is in the reciprocal axes of the conventional cell.", "Spin–orbit coupling changes the gap by at most a third, and on average narrows the direct gaps by under a third of the least one, so the bands are taken not to be inverted by it.", "In r²SCAN+rVV10, a gap as narrow as this crystal's is often half the real one, or less."], "on_the_method": {"known_error": "On compounds with a large volume per atom in our tests, it missed measured formation enthalpies by 0.06 eV per atom and volumes by 1.7% on average. Its competing phases and elements may have used any of our builds. Put on one zero, their energies agreed within 0.13 meV per atom in nine of ten, but about one magnetic run in fifty ended in another state."}}, "run_times": {"relaxation_and_ground_state": ["The learned potential PET-MAD, first guess at the structure, which DFT may not use (10 atoms): 11 s on 4 vCPUs (AMD EPYC).", "Our DFT code, r²SCAN+rVV10 single point, 3 runs (10 atoms): from 17 s (3×3×3 k-mesh) to 19 s (3×3×3 k-mesh, spin-polarised) on 4 vCPUs (Intel Xeon), summing to 54 s.", "Our DFT code, r²SCAN+rVV10 relaxation, 2 runs (10 atoms): 12 s (5×5×5 k-mesh, 2 steps) and 15 s (75 k-points, 6 steps) on 16 vCPUs (Intel Xeon).", "Our DFT code, r²SCAN+rVV10 single point with band energies, 3 runs (10 atoms, 75 k-points): from 11 s (bands at 60 k-points) to 23 s (bands at 66 k-points) on 16 vCPUs (Intel Xeon), summing to 46 s.", "Our DFT code, r²SCAN+rVV10 single point with band energies (10 atoms, 75 k-points, bands at 30 k-points): 23 s on 4 vCPUs (Intel Xeon).", "Our DFT code, r²SCAN+rVV10+SOC single point with band energies, 2 runs (10 atoms, 3×3×3 k-mesh): 14 s (bands at 10 k-points) and 14 s (with a search for the band edges over many further k-points) on 16 vCPUs (Intel Xeon).", "Together these used 33 vCPU-minutes."]}}